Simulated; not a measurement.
{"material": "amorphous Ga₀.₆Ge₀.₄O₁.₂₄N₀.₃₁ on GaN", "family": "amorphous insulators on GaN and silicon carbide", "design": {"channel": "GaN", "host": "Ga", "guest": "Ge", "share": 0.4, "nitrogen": 0.2}, "what": "band alignment of amorphous Ga₀.₆Ge₀.₄O₁.₂₄N₀.₃₁ on GaN(0001)", "method": "The line-up is the mean of 10 stacks in r²SCAN, and the insulator's edges are the median of 6 vibrating cells in dielectric-dependent PBE0. All were quenched with the learned potential PET-MAD. The channel's edges are HSE06's, with spin–orbit coupling. The code is our DFT code, but for the channel's lattice and spin–orbit shift and the permittivity, which are VASP's. The interfaces are abrupt, with no interlayer. A stack has a gap if r²SCAN gives it over 0.3 eV at its one k-point. The others are averaged in, and the barriers are unsound if they are the majority. The optical permittivity is from r²SCAN in VASP.", "check_against_measurements": {"summary": "Barriers for holes were compared with 18 photoemission values from three groups, mostly of simple oxides on GaN. A change of insulator within one group's values was 0.63 eV off, against 1.03 eV for predicting no change, but among the metal oxides alone it was hardly better than predicting no change. Barriers for electrons failed the same check (1.6 eV off, no better than no change), and oxynitrides, the interface's own dipole and the other properties are unchecked.", "properties": {"barrier for holes": {"bar": "missed, with an error in a change of 0.63 eV, where 0.5 was allowed and predicting no change gives 1.03", "least_change_taken_as_resolved": "0.65 eV"}}, "failed": {"barrier for electrons": "an error in a change of 1.63 eV, against a bar of 0.50 and 1.60 for predicting no change"}}, "known_limit": "Against 12 measured cases on GaN and SiC, ten of this method's conduction edges were within about 0.8 eV, as often high as low. MgO's was about 3 eV too low, and that of an oxide of Al and Ti 1.5 eV too high. So a change in the barrier for electrons between insulators was no better than predicting none.", "caveats": ["By our own rule, a cell is partly crystallised if its cations' strongest Bragg peak is over half a perfect crystal's. Glassy ones have 0.15 to 0.4 of it, and some lie between.", "The hybrid's gaps of these glasses can miss those of real films by about 2 eV either way. Silica's is 9.9 eV against a measured 8.9 (Afanas'ev and Stesmans, 2000), and MgO's barriers on GaN are 2.3 eV for holes and 0.1 for electrons, against a measured 1.2 and 2.8 (Supardan and colleagues, 2019)."], "against_photoemission": "This very pair wasn't compared. In the check's Ga₂O₃ on GaN, the insulator's conduction edge over the channel's valence edge is 0.38 eV below one group's measured value, and the barrier for holes is within 0.1 eV of one group's measured value. Nitrogen moves the valence edge, and this design may miss by another amount.", "percent_of_stacks_with_a_gap": 90.0, "channel_gap_ev": 3.154, "values": {"electron_barrier_ev": 0.527, "hole_barrier_ev": 0.575, "insulator_gap_ev": 4.256, "density_g_cm3": 4.561, "optical_permittivity": 3.438}, "standard_errors_of_sampling": {"electron_barrier_ev": 0.139, "hole_barrier_ev": 0.158, "insulator_gap_ev": 0.127, "density_g_cm3": 0.057, "optical_permittivity": 0.05}, "partly_crystallised_but_counted_with_the_rest": {"stacks": "0 of 10", "cells_of_the_glass": "0 of 6"}, "definitions": "The barrier for holes is the channel's valence edge less the insulator's, and that for electrons is the insulator's conduction edge less the channel's. By our own rule, the glass's valence edge passes over one filled level for every 20 anions, which in oxides usually puts it 0.2 to 0.7 eV under the highest, and with nitrogen can put it further. Its conduction edge passes over up to as many empty levels that are spread over fewer than ten atoms.", "run_times": ["r²SCAN and HSE06 on the channel's crystal in our DFT code (4 atoms): 11 s on 16 vCPUs (Intel Xeon).", "melt, quench and vibrations of the glass with PET-MAD, 6 runs (122 atoms): 2,228 to 2,553 s each on 4 vCPUs (AMD EPYC).", "r²SCAN relaxation of the glass in our DFT code, 6 runs (122 atoms): 348 to 610 s each on 16 vCPUs (Intel Xeon).", "levels of the glass in our DFT code, once with HSE06 and twice with dielectric-dependent PBE0, 6 runs (122 atoms): 679 to 1,600 s each on 16 vCPUs (Intel Xeon).", "melt and quench of the insulator on the channel with PET-MAD, 10 runs (304 atoms): 1,216 to 1,947 s each on 16 vCPUs (AMD EPYC).", "r²SCAN relaxation of the stack in our DFT code, 10 runs (394 atoms): 496 to 2,121 s each on 16 vCPUs (Intel Xeon)."]}